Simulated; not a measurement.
{"formula": "Pd5SnP", "space_group": "P4/mmm", "property": "electron–phonon coupling and superconductivity", "method": {"name": "Harmonic phonons and their coupling to the electrons by linear response in r²SCAN, without spin–orbit coupling, and then the isotropic Eliashberg equations, with an assumed μ* of 0.13, the conventional value (arXiv:cond-mat/9604124), which we take at the phonons' root mean square energy", "program": "dft", "known_error": "In our tests on 39 superconductors it gave 0.3 to 5.5 times the measured transition temperature, and typically 1.3 times, on 20 its λ was typically 1.5 times the value inferred from experiment, and a few metals that hardly superconduct, or don't, got transitions of up to 12 K."}, "notes": ["The mesh of phonons stands for a supercell 12 Å wide. The electrons' smearing of 0.4 eV, with which the phonons were calculated, can hide a weak charge-density wave. For the sums over the Fermi surface, the phonons and their coupling were interpolated onto a much denser mesh.", "The anisotropic transition temperature is from equations that let the gap vary over the Fermi surface, and follow the density of states away from the Fermi level.", "A transition temperature of zero means that none was found down to 0.1 K."], "caution": "Some of these results are doubtful; see the notes after them.", "values": {"electron_phonon_coupling_lambda": 0.36, "lambda_by_the_element_that_moves": {"Pd": 0.28, "Sn": 0.04, "P": 0.05}, "three_lowest_branches_share_of_lambda_percent": 39, "most_strongly_coupled_share_of_the_zone_that_gives_half_of_lambda_percent": 39, "superconducting_temperature_K": 0.0, "superconducting_temperature_at_other_mu_star_K": {"0.10": 0.28, "0.16": 0}, "superconducting_temperature_anisotropic_K": 0.18, "sommerfeld_coefficient_with_phonon_enhancement_mJ_per_K2_per_mol_of_formula_units": 9.8, "states_of_both_spins_at_fermi_level_per_eV_per_atom": 0.43, "plasma_energy_eV": 4.6, "root_mean_square_fermi_speed_1e6_m_per_s": 0.54, "coupling_weighted_logarithmic_mean_phonon_energy_meV": 12, "coupling_weighted_root_mean_square_phonon_energy_meV": 18, "lambda_times_mean_square_phonon_energy_meV2": 120, "phonon_energy_below_which_half_of_lambda_lies_meV": 12, "highest_phonon_energy_meV": 39}, "structure": {"cell": {"a": 3.958, "c": 6.969}, "sites": [["Pd", "1a", 0, 0, 0], ["Pd", "4i", 0, 0.5, 0.2989], ["Sn", "1c", 0.5, 0.5, 0], ["P", "1b", 0, 0, 0.5]], "relaxed_in": "r²SCAN", "starting_structure": "a calculated one from the Materials Project"}, "ground_state": {"method": "r²SCAN", "program": "dft", "energy_above_hull_meV_per_atom": 0, "magnetic_order": "none"}, "notes_on_the_results": {"notes": ["With an eighth of the points on the mesh for the Fermi surface, λ comes out within 1%. The full mesh's density of states is within 3% of the converged one. The phonons' own mesh wasn't refined. At q = (0.5, 0, 0), q = (0.5, 0, 0.5), q = (0.5, 0.5, 0) and q = (0.5, 0.5, 0.5) in the reciprocal axes of the cell that is given, where a distortion would double the primitive cell, the phonons are merely interpolated, so an instability there could be missed."]}, "run_times": {"this_property": ["r²SCAN single point, 2 runs (7 atoms): 7 s (96 k-points) and 15 s (810 k-points) on 4 vCPUs (AMD EPYC).", "r²SCAN relaxation (7 atoms, 384 k-points, 4 steps): 15 s on 4 vCPUs (AMD EPYC).", "r²SCAN DFPT electron–phonon coupling with its ground state, Boltzmann resistivity and Eliashberg equations (7 atoms, 486 k-points, 18-point q-mesh, 9,216-point fine k- and q-mesh): 7.9 min on 60 vCPUs (Intel Xeon).", "Together these used 7.9 vCPU-hours."]}}